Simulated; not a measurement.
{"property": "capture of carriers at a defect's level", "host": "α-Al₂O₃", "formula": "Al2O3", "space_group": "R-3c", "defect": "C on a site of O next to Si on a site of Al", "symbol": "C_O–Si_Al", "level": "(+1/0)", "series": ["Capture at the levels of C_O–Si_Al in α-Al₂O₃", "Capture at the (+1/0) level of C_O in α-Al₂O₃, alone and with a neighbouring defect", "Capture at the (+1/0) level of Si_Al in α-Al₂O₃, alone and with a neighbouring defect"], "method": "Every value is calculated by DFT, and not measured, in our plane-wave PAW DFT code. Each is under its method's name: the screened hybrid HSE06; DD-r²SCAN, which is r²SCAN with a share of 1/ε∞ = 0.322 of unscreened exact exchange; the middle-range hybrid HISS; or plain r²SCAN, whose gap is too narrow. The cell has 190 sites, on r²SCAN's lattice, with one mean-value k-point and smooth cutoffs centred on 510 eV (HSE06 and HISS) and 540 eV (DD-r²SCAN and r²SCAN). Each charge's start came from a search of many sites, shapes and spins in r²SCAN and HSE06, on an earlier build. HSE06 relaxed those starts. To find two states that a downhill path joins, one charge's structure is then given the other charge and relaxed. Each method relaxed both states at those spins, and followed each along the line through the minima, with closed shells kept unpolarised. Lower electronic states were searched for at both minima's structures, and not at the other points. The points take a looser SCF tolerance than the default, which moved a test's energy by under 0.2 meV. Where the carrier leaves its orbital on the defect, the difference of the two curves is extended as a straight line. Levels have Kumagai and Oba's correction (Phys. Rev. B 89, 195205), and count from that method's own band edges. The ions beyond the cell are added, as a second vibration that a point charge displaces, to the relaxation energies, Huang–Rhys factors, light, barriers and cross-sections. Cross-sections follow Alkauskas, Yan and Van de Walle (Phys. Rev. B 90, 075202), on each method's anharmonic curves. All take HSE06's electron–phonon coupling with the bands within 26 meV of the edge, uncorrected for the cell's charge, and a point charge's Sommerfeld factor at HSE06's harmonic mean mass. That analysis is by our own code. There is no spin–orbit coupling, dispersion term, vibrational entropy or narrowing of the gap by vibrations.", "lab_check": {"result": "This kind missed most of the marks that were set before it was compared with measurements. Only its levels passed. The figures are HSE06's, mostly for Si, Ge and GaN, and no gate oxide or silicon nitride was checked.", "levels": "Passed in HSE06 and DD-r²SCAN, and missed in the other two. 55 of 57 were found, and missed by 0.13 eV on average (10% of the gap), and by up to 0.67. DD-r²SCAN's missed by 0.13, HISS's by 0.18 and r²SCAN's by 0.28. Differences within a host missed by 0.14 eV, which is 90% of their mean size, though those over 0.2 eV had the right sign in 93% of pairs. The only three in oxides (Ga₂O₃ and ZnO) were all about 0.4 eV too shallow (34 to 71% of their depth). HSE06's gaps of GaN and AlN are 8% too narrow, and the other hybrids' 5 to 16% too wide. Oxides' gaps may be further off.", "relaxation_energies": "Missed. 20 were too large by 0.17 eV on average (53% of the measured mean), as an offset and not a factor, and the other hybrids' were larger still. In GaN about 0.07 eV of that comes from how the measured ones are defined. Changes within a host were good to 28%, and those over 0.1 eV had the right sign in 96% of pairs. Ten phonon energies were 37% too low, largely as they leave out the ions beyond the cell.", "light": "Missed. All 16 energies were too low, by 0.45 eV on average (17%; DD-r²SCAN's missed by 12% and HISS's by 11%) and by up to 1.3 in ZnO, though changes over 0.2 eV within a host all had the right sign. Ten widths in GaN were within 11% on average, but their order was unreliable.", "cross_sections": "Missed badly. 30 of 44 got a value. The 16 that release under three times their relaxation energy were off by a median factor of 10, and by up to 10⁵. The other 14 were off by a median factor of about 6,000, and by up to 10¹⁰ or more, nearly all too low, as were all 7 at attractive centres.", "barriers": "Missed. The cross-sections' own had a value for only 11, which missed by 0.02 eV on average, or as much as their size. Of the 16 classical barriers on the curves, 8 were under 0.1 eV, and the rest were 0.12 to 2.3 eV. So a high barrier or a small cross-section here doesn't show that the real capture is slow."}, "known_error": "A random sample, of 69 levels of 25 defects, was repeated in HSE06 in a cell about twice as large, at one k-point. In gaps over 2 eV the levels moved by 0.3% of the gap on average, the relaxation energies by 1.5% of their mean and the barriers by 5% of theirs. In narrower gaps those were 1.3%, 7% and 27%, the last mostly in a few cases. Cross-sections typically moved under twofold, but at worst by over 10⁵ (in Ge). By the later, fuller set of those repeats, about one in nine distances between the minima, and one in seven Huang–Rhys factors, moved by 10% or more. Searching 26 crossings in all coordinates changed their barriers by about 20% of their mean, and lowered 5 by over 0.1 eV. In a small cell, VASP's HSE06 repeated 172 sums of the two relaxation energies to 0.3% of their mean in the wider gaps, and to 0.5% in the narrower. In one more it ended in another electronic state, and was 55% higher. A barrier that rests on an extended curve is rough. Searching 61 defects again, with three times the random moves, found a lower state at 7 of their 183 stable charges (4%).", "definitions": "Q is the mass-weighted distance along the straight line from the higher charge's minimum (x = 0) to the lower's (x = 1). A charge's relaxation energy is its energy at the other's structure above its own minimum. Its phonon energy is from the cell's curvature along Q about that minimum, and its Huang–Rhys factor counts the phonons in its relaxation. A barrier on the curves is the least classical energy at which the two states meet, with the carrier at its band's edge. Tunnelling or a crossing off the line can make a real activation energy far lower, and a repulsive centre's field adds to it. Marcus's is (released − λ)²/4λ, for the mean relaxation energy λ, where the two are within twofold. A capture is inverted if it releases more than the final charge's relaxation energy. Light's energies are vertical ones, between the level and that band's edge. They're given where they lie in the gap and both charges keep the carrier on the defect, and don't show that it glows. A width is at half height, for a Gaussian. It takes one vibration along the line for all those in the cell, and so is narrower than they would give wherever soft and stiff ones both take part. A cross-section is for direct capture by many phonons alone, into one final structure, and is the coefficient over √(3kT/m), with the density-of-states mass. It leaves out capture through excited or hydrogen-like states, other vibrations, Auger capture and light, so a real one can be far larger. The carrier is taken to be in its band, though many oxides trap holes by themselves. A host's atom between the sites, with an empty site beside it, has sometimes just swung aside by about 1 Å, with its bonds whole. A small v is a vacancy.", "band_gap_eV": {"HSE06": 8.11, "DD-r²SCAN": 10.15, "HISS": 9.45, "r²SCAN": 7.15}, "level_above_valence_band_eV": {"HSE06": 3.09, "DD-r²SCAN": 4.23, "HISS": 3.77, "r²SCAN": 2.34}, "distance_between_the_minima_u½Å": {"HSE06": 1.44, "DD-r²SCAN": 1.48, "HISS": 1.48, "r²SCAN": 1.42}, "longest_move_of_an_atom_Å": {"HSE06": 0.12, "DD-r²SCAN": 0.12, "HISS": 0.12, "r²SCAN": 0.11}, "part_of_each_relaxation_energy_from_ions_beyond_the_cell_eV": 0.39, "states": [{"charge": 1, "net_spin_μB": 2, "structure_in_HSE06": "One C lies on a 4-fold site of O, with 1 Si at 1.83 Å, 3 Al at 2.00 to 2.18 Å and 1 O at 2.58 Å. One Si lies on a 6-fold site of Al, with 5 O at 1.78 to 1.92 Å and 1 C at 1.83 Å. Those two atoms are 1.83 Å apart.", "relaxation_energy_eV": {"HSE06": 1.43, "DD-r²SCAN": 1.55, "HISS": 1.56, "r²SCAN": 1.36}, "phonon_energy_meV": {"HSE06": 65, "DD-r²SCAN": 66, "HISS": 66, "r²SCAN": 64}, "Huang_Rhys_factor": {"HSE06": 20.0, "DD-r²SCAN": 21.0, "HISS": 21.0, "r²SCAN": 19.0}}, {"charge": 0, "net_spin_μB": 1, "structure_in_HSE06": "One C lies on a 4-fold site of O, with 1 Si at 1.80 Å and 3 Al at 1.92 to 2.04 Å. One Si lies on a 6-fold site of Al, with 5 O at 1.79 to 1.99 Å and 1 C at 1.80 Å. Those two atoms are 1.80 Å apart.", "relaxation_energy_eV": {"HSE06": 1.51, "DD-r²SCAN": 1.61, "HISS": 1.62, "r²SCAN": 1.47}, "phonon_energy_meV": {"HSE06": 68, "DD-r²SCAN": 69, "HISS": 70, "r²SCAN": 68}, "Huang_Rhys_factor": {"HSE06": 20.0, "DD-r²SCAN": 21.0, "HISS": 21.0, "r²SCAN": 19.0}}], "electron_capture": {"reaction": "C_O–Si_Al(+1) + e⁻ → C_O–Si_Al(0)", "centre": "attractive", "energy_released_eV": {"HSE06": 5.03, "DD-r²SCAN": 5.92, "HISS": 5.67, "r²SCAN": 4.81}, "barrier_rests_on_an_extended_curve_in": "HSE06, DD-r²SCAN and HISS", "barrier_on_the_curves_eV": {"DD-r²SCAN": "over 2.5", "HISS": "over 2.5"}, "Marcus's_barrier_eV": {"HSE06": 2.15, "DD-r²SCAN": "over 2.5", "HISS": "over 2.5", "r²SCAN": 2.03}, "emitted_light_eV": {"HSE06": 3.52, "DD-r²SCAN": 4.31, "HISS": 4.05, "r²SCAN": 3.34}, "its_width_at_0_K_eV": {"HSE06": 0.81, "DD-r²SCAN": 0.83, "HISS": 0.84, "r²SCAN": 0.8}, "absorbed_light_that_frees_the_carrier_eV": {"HSE06": 6.46, "DD-r²SCAN": 7.47, "HISS": 7.23, "r²SCAN": 6.17}, "doubts_on_the_cross_section": "In HSE06 the capture releases over three times its relaxation energy, where one vibration gives far too little, and other routes usually take over. An attractive centre often captures much faster through its hydrogen-like states.", "direct_multiphonon_cross_section_at_300_K_cm²": {"HSE06": "under 1e-24", "DD-r²SCAN": "under 1e-24", "HISS": "under 1e-24", "r²SCAN": "under 1e-24"}, "in_HSE06": {"coupling_eV_per_u½Å": 0.011, "coupling_taken_at": "C_O–Si_Al(0)", "Sommerfeld_factor_at_300_K": 10.0}}, "hole_capture": {"reaction": "C_O–Si_Al(0) + h⁺ → C_O–Si_Al(+1)", "centre": "neutral", "energy_released_eV": {"HSE06": 3.09, "DD-r²SCAN": 4.23, "HISS": 3.77, "r²SCAN": 2.34}, "Marcus's_barrier_eV": {"HSE06": 0.44, "DD-r²SCAN": 1.11, "HISS": 0.75, "r²SCAN": 0.15}, "emitted_light_eV": {"HSE06": 1.65, "DD-r²SCAN": 2.68, "HISS": 2.21, "r²SCAN": 0.98}, "its_width_at_0_K_eV": {"HSE06": 0.77, "DD-r²SCAN": 0.8, "HISS": 0.81, "r²SCAN": 0.74}, "absorbed_light_that_frees_the_carrier_eV": {"HSE06": 4.6, "DD-r²SCAN": 5.84, "HISS": 5.39, "r²SCAN": 3.81}, "direct_multiphonon_cross_section_at_300_K_cm²": {"HSE06": 7.7e-20, "DD-r²SCAN": 2.1e-24, "HISS": 6.2e-22, "r²SCAN": 1.4e-17}, "its_range_among_the_hybrids_in_decades": 4.6, "in_HSE06": {"coupling_eV_per_u½Å": 0.0099, "coupling_taken_at": "C_O–Si_Al(+1)", "Sommerfeld_factor_at_300_K": 1.0, "coefficient_at_300_K_cm³_per_s": 6.1e-13, "cross_section_cm²": {"150 K": 6.6e-20, "450 K": 1.5e-19}, "its_activation_energy_near_300_K_eV": 0.03}}, "agreement_between_methods": {"the_level_lies": {"in the gap's lower half": "HSE06, DD-r²SCAN, HISS and r²SCAN"}, "the_lower_barrier_on_the_curves_is": {"the hole's": "HSE06, DD-r²SCAN, HISS and r²SCAN"}, "the_electron's_capture_is": {"inverted": "HSE06, DD-r²SCAN, HISS and r²SCAN"}, "the_hole's_capture_is": {"inverted": "HSE06, DD-r²SCAN, HISS and r²SCAN"}, "range_of_λ_among_the_hybrids_as_percent_of_its_mean": 8}, "atoms_in_HSE06": {"orbital_that_takes_the_carrier": "By Löwdin's projections at x = 0.5 and one k-point, which can make like atoms differ, it has 62% on C1 (mostly p) and 6% on O6 (mostly p), and 1% on the half of the atoms that is furthest from the defect.", "bonds_and_near_distances_that_change_most_Å_from_+1_to_0": ["Al3–C1 2.176 → 1.998", "Al2–C1 2.139 → 2.040", "Al1–C1 1.997 → 1.920", "O3–Si1 1.792 → 1.866", "O5–Si1 1.919 → 1.991", "Al4–O6 1.886 → 1.817"], "columns": "atom | place at x = 0, in Å from the defect's middle | move to x = 1, in Å | moments at x = 0 and 1, in μB | Bader charges likewise", "nearest_atoms": ["C1 | 0.38 0.68 0.47 | 0.01 0.11 -0.05 | 1.17 0.58 | -1.66 -2.30", "Si1 | -0.38 -0.68 -0.47 | 0.07 0.05 0.06 | 0.09 0.06 | 3.24 3.21", "O1 | -1.93 -0.72 0.39 | 0.01 0.01 0.01 | 0.02 0.02 | -1.71 -1.71", "O2 | 0.52 -1.96 0.38 | 0.03 -0.02 0.01 | 0.03 0.00 | -1.70 -1.72", "O3 | -1.05 -1.84 -1.67 | 0.02 0.01 0.02 | 0.00 0.00 | -1.72 -1.71", "O4 | 1.08 -0.63 -1.70 | 0.02 0.00 0.00 | 0.03 0.02 | -1.70 -1.71", "O5 | -1.06 0.62 -1.71 | -0.03 0.00 -0.04 | 0.03 0.01 | -1.71 -1.71", "Al1 | 2.15 0.81 1.39 | -0.06 -0.05 -0.06 | 0.10 0.04 | 2.56 2.55", "Al2 | -0.28 2.19 1.84 | 0.02 -0.01 -0.07 | 0.08 0.06 | 2.57 2.57", "Al3 | -0.36 2.19 -0.91 | -0.01 -0.06 0.07 | 0.11 0.05 | 2.57 2.56", "O6 | -1.75 2.14 0.45 | -0.09 0.06 0.01 | 0.07 0.01 | -1.70 -1.73", "Al4 | -2.71 3.54 -0.38 | -0.01 0.01 0.00 | 0.01 0.00 | 2.59 2.59"]}, "curves_in_HSE06": {"columns": "x | Q in u½Å | the cell's energy in eV above its own minimum, of C_O–Si_Al(+1) | of C_O–Si_Al(0). Brackets mark a point that the curve leaves out, as one charge's electrons are changing their state there or before it, and a dash one that wasn't obtained.", "points": ["-1.59 | -2.28 | 2.597 | (6.967)", "-1.16 | -1.67 | 1.398 | 4.988", "-0.76 | -1.09 | 0.599 | 3.362", "-0.37 | -0.53 | 0.140 | 2.058", "0.00 | 0.00 | 0.000 | 1.114", "0.25 | 0.36 | 0.065 | 0.632", "0.50 | 0.72 | 0.261 | 0.283", "0.75 | 1.08 | 0.586 | 0.071", "1.00 | 1.44 | 1.039 | 0.000", "1.35 | 1.94 | 1.887 | 0.143", "1.72 | 2.47 | 3.020 | 0.605", "2.09 | 3.00 | (4.372) | 1.405", "2.47 | 3.55 | (5.736) | 2.606"]}, "host_crystal": {"primitive_cell_Å": ["-4.7596 0.0000 0.0000", "2.3798 -4.1219 0.0000", "-2.3798 1.3740 4.3321"], "supercell_matrix": [[-2, -3, -1], [0, 2, -1], [3, 0, -1]], "nearest_image_Å": 12.7, "means_over_directions_in_r²SCAN": {"optical_permittivity": 3.1, "static_permittivity": 10.1, "mean_longitudinal_optical_phonon_meV": 108}, "masses_of_one_band_and_valley_in_HSE06": {"electron": {"density_of_states": 0.38, "harmonic_mean": 0.38}, "hole": {"density_of_states": 2.1, "harmonic_mean": 0.9}}}, "run_times": ["HSE06 relaxation and search for lower electronic states in our DFT code, 3 runs (190 atoms): 25 to 36 s each on one H100.", "HSE06 in our DFT code: both charges' relaxations, the points of both curves, and the searches for lower electronic states (190 atoms): 201 s on one H100.", "HSE06 relaxation of the perfect supercell, and band edges in the primitive cell, in our DFT code (190 atoms): 22 s on one H200.", "HSE06 electron–phonon couplings with the band edges in our DFT code (190 atoms): 127 s on one H100.", "DD-r²SCAN in our DFT code: both charges' relaxations, the points of both curves, and the searches for lower electronic states (190 atoms): 295 s on one H100.", "DD-r²SCAN relaxation of the perfect supercell, and band edges in the primitive cell, in our DFT code (190 atoms): 14 s on one H200.", "HISS in our DFT code: both charges' relaxations, the points of both curves, and the searches for lower electronic states (190 atoms): 317 s on one H100.", "HISS relaxation of the perfect supercell, and band edges in the primitive cell, in our DFT code (190 atoms): 28 s on one H200.", "r²SCAN in our DFT code: both charges' relaxations, the points of both curves, and the searches for lower electronic states (190 atoms): 929 s on 32 vCPUs (AMD EPYC 9755).", "r²SCAN relaxation of the perfect supercell, and band edges in the primitive cell, in our DFT code (190 atoms): 12 s on 32 vCPUs (AMD EPYC)."]}